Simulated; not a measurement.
{"formula": "La6WO12", "space_group": "R-3", "property": "vacancy", "of": {"defect": "W vacancy", "charge": 0}, "method": {"name": "r²SCAN supercell, relaxed in a fixed cell", "program": "dft", "known_error": "In 25 pure metals the vacancy's energy was 0.3 eV from the measured one on average and up to 1.1 eV off, and five vacancies other than O's in compounds with a gap were 0.2 to 1.1 eV too low; no alloy or metallic compound was checked, and of magnetic compounds only two oxides, whose O vacancies were 0.3 and 0.9 eV too high."}, "notes": ["Those differ slightly, which adds to the error of any difference between the runs, and can by itself fail a check.", "It is in a supercell of 76 atoms that repeats every 10.3 Å.", "In the compound the chemical potential of W is at most its element's, and wherever it is lower, the vacancy costs less by as much.", "Only the neutral defect was calculated, though in a crystal with a gap a charged one may cost less.", "The values leave out spin–orbit coupling.", "The remaining notes are on the crystal's structure and ground state.", "In a wide-gap oxide of Ti, V, Nb, Ta, Mo or W, the gap in r²SCAN is typically 0 to 15% below the measured edge of absorption, by our tests."], "caution": "Some of these results are doubtful; see the notes after them.", "structure": {"cell": {"a": 10.305, "c": 9.935}, "sites": [["La", "18f", 0.0477, 0.7916, 0.6487], ["W", "3a", 0, 0, 0], ["O", "18f", 0.0372, 0.8095, 0.4045], ["O", "18f", 0.04, 0.8649, 0.8937]], "relaxed_in": "r²SCAN", "starting_structure": "a calculated one from the Alexandria database"}, "values": {"formation_energy_with_its_atom_put_in_its_element_eV": 15.07, "the_same_with_no_atom_moved_eV": 19.67, "element_as": "bcc W (space group Im-3m)", "change_of_net_moment_muB": 2.0}, "ground_state": {"method": "r²SCAN", "program": "dft", "energy_above_hull_meV_per_atom": 0, "magnetic_order": "none"}, "notes_on_the_results": {"notes": ["Relaxing moves the nearest atoms: 6 O by between 0.41 Å inwards and 0.65 Å outwards. That counts only the distance from the site, and the whole move is up to 1.12 Å. The distances that shorten by 0.4 Å or more, to under 3.6 Å, are 2 La–O from 2.77 to 2.36 Å, 2 O–O from 2.67 to 1.33 Å, 2 La–O from 4.28 to 3.41 Å, 2 O–O from 3.33 to 2.91 Å, 1 O–O from 3.90 to 3.07 Å and 4 O–O from 3.93 to 3.45 Å.", "The crystal's gap in r²SCAN is 3.59 eV, and the vacancy leaves 2.0 electrons in it, about 0.5 eV above the valence band, and 2.0 empty states in it, about 1.5 eV above the valence band. Further filled levels lie up to about 0.2 eV above the valence band.", "Many real oxides, nitrides and halides trap a hole on one or two anions beside a cation's vacancy, and a functional without exact exchange tends to spread it. So such a vacancy's empty levels may lie much deeper in the gap, and nothing here shows that it is a shallow acceptor.", "A learned potential (PET-OMat) gave DFT its first guess. It also pushed the atoms around this vacancy to look for other minima, and the lowest that it reached in that way led DFT to the form that counts. Such a search can miss a still lower one. Six further starting structures for DFT had a new bond or two between the vacancy's anions, or one anion moved into the empty site. Those gave no clearly lower form. Also relaxed: the same site from a starting structure with bonded anions, 0.51 eV higher (its largest move is O's 1.72 Å and its shortest new contact is O–O at 1.35 Å); the same site from a starting structure with bonded anions, 0.55 eV higher (its largest move is O's 1.90 Å and its shortest new contact is O–O at 1.34 Å); the same site from a starting structure with an anion in the empty site, 0.70 eV higher (its largest move is O's 1.70 Å, its shortest new contact is O–O at 1.35 Å and its highest filled level lies about 0.3 eV above the valence band); the same site from a starting structure with bonded anions, 0.73 eV higher; the same site from a starting structure with bonded anions, 1.52 eV higher; the same site from the undistorted crystal, 2.93 eV higher."]}, "run_times": {"this_property": ["The learned potential PET-OMat, relaxations of a supercell with a vacancy (75 atoms, 1 defect position): 47 s on 16 vCPUs (AMD EPYC).", "r²SCAN relaxation in a fixed cell, 15 runs (2×2×2 k-mesh): from 29 s (76 atoms, 7 steps) to 5.8 min (75 atoms, spin-polarised, 15 steps) on 16 vCPUs, summing to 36 min.", "r²SCAN single point, 21 runs (75 atoms, spin-polarised): from 34 s to 2.3 min (both of those: 2×2×2 k-mesh) on 16 vCPUs, summing to 30 min.", "r²SCAN single point, 2 runs (19 atoms): 7 s (32 k-points) and 8 s (4×4×4 k-mesh) on 4 vCPUs (AMD EPYC 9R45).", "r²SCAN single point (75 atoms, 2×2×2 k-mesh, spin-polarised): 3.6 min on 16 vCPUs (Intel Xeon).", "r²SCAN relaxation in a fixed cell (75 atoms, 2×2×2 k-mesh, spin-polarised, 10 steps): 16 min on 16 vCPUs (AMD EPYC).", "Together these used 23 vCPU-hours.", "Its runs, timed or not, include those on the perfect crystal, but not any shared ones behind its element's energy."]}}